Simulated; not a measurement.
{"formula": "Ag6SiO4(SeO4)", "space_group": "I4_1/amd", "property": "point defect", "of": {"defect": "C on O's site", "site": ["O", "16h", 0, 0.0577, 0.8231]}, "method": {"name": "HSE06 supercell at one k-point, with the atoms held where r²SCAN left them after a search in PBEsol, and corrected for its size", "program": "VASP 6.6.1, with our DFT code for the band gap and the permittivities, and pydefect 0.10.1 for the correction", "known_error": "Only two deep acceptors' levels were checked, which were 0.06 and 0.13 eV deeper than measured; those tests had no host whose gap r²SCAN closes."}, "notes": ["Charges from +2 to −2 were calculated, in a supercell of 64 atoms whose images lie 9.9 Å apart. There, at one mean-value k-point, away from Γ, VASP relaxed 17 defect structures with PBEsol, and then, with r²SCAN, the best at each charge that the defect held. A relaxation stops, often at its first step in the second functional, once it is predicted to gain under 4 meV more in the first or 8 meV in the second, and that gain is counted. One that runs out of steps may have up to 50 meV left. The size correction (after Kumagai and Oba) uses a static permittivity of 8.2 to 9.0 by axis, from our DFT code's perturbation theory with r²SCAN. That functional gives this crystal next to no gap, so the permittivity is a rough one, from a coarse k-mesh that avoids the points of high symmetry. Of two sites it is on the one that is lowest at a charge of −2, by 0.09 eV in PBEsol. Its other charges were started only there, and on another site its levels may differ.", "Each charge's spin was chosen at a k-point that splits degenerate levels, and in PBEsol unless another came close there, so a higher one may be the true one. Only the nearest neighbours are listed, so longer bonds may be left out.", "The remaining notes are on the crystal's structure and ground state.", "r²SCAN puts Cu's and Ag's filled d levels too high, so such a compound's gap is typically 0.8 to 1.5 eV too narrow, and can close."], "caution": "Some of these results are doubtful; see the notes after them.", "values": {"host_band_gap_eV": 0.81, "stable_charges": [1, 0], "transition_levels": [{"charges": "+1/0", "above_valence_band_eV": 0.09, "below_conduction_band_eV": 0.72}]}, "structure": {"origin_choice": 2, "cell": {"a": 7.024, "c": 18.122}, "sites": [["Ag", "8e", 0, 0.25, 0.111], ["Ag", "16f", 0.2022, 0, 0], ["Si", "4a", 0, 0.75, 0.125], ["Se", "4b", 0, 0.25, 0.375], ["O", "16h", 0, 0.057, 0.4268], ["O", "16h", 0, 0.0577, 0.8231]], "relaxed_in": "r²SCAN", "starting_structure": "a guess, made by putting other elements into another crystal's structure, and relaxing or resizing it with learned potentials"}, "ground_state": {"method": "r²SCAN", "program": "our DFT code", "energy_above_hull_meV_per_atom": 0, "magnetic_order": "none"}, "notes_on_the_results": {"notes": ["VASP then ran HSE06 on four of the defect's structures and on the perfect cell, with the atoms held. Those are the states that were stable in r²SCAN or might become so, and the hybrid hasn't tested any other charge. The valence-band top is the perfect cell's highest level, moved by r²SCAN's step from its k-point to the true top, and the gap of 0.8 eV is HSE06's by our DFT code.", "As the Fermi level rises through the gap, the defect's charge goes from +1 to 0. (+1/0) lies 0.09 eV above the valence-band top and 0.72 eV below the conduction-band bottom. No negative state was found to be stable in the gap (though the crossing (0/−1) lies only 0.23 eV inside the conduction band).", "Counting from the valence-band top, the study from r²SCAN's energies, in the same gap, has no level in the gap.", "At a charge of 0, with two unpaired electrons and 41% of the atoms' spin on one C and one Ag, it has 1 Si at 1.84 Å and 3 Ag at 2.07 to 2.12 Å, where O had 1 Si at 1.65 Å and 2 Ag at 2.20 Å, and one Ag atom has moved 0.9 Å off its site. At a charge of +1, with one unpaired electron and 57% of the atoms' spin on one C and one Ag, it has 1 Si at 1.84 Å and 3 Ag at 2.07 to 2.10 Å, where O had 1 Si at 1.65 Å and 2 Ag at 2.20 Å, and one Ag atom has moved 0.9 Å off its site.", "In r²SCAN another spin lay about as low at a charge of 0. The hybrid wasn't run with that spin, so such a charge may be more stable than it seems here.", "The level (+1/0) lies so near the valence-band top that the charge +1 may not be stable.", "In r²SCAN the crystal's bands meet or nearly do, so its step to the valence-band top is rough."]}, "run_times": {"this_property": ["Our DFT code, r²SCAN single point (32 atoms, 32 k-points): 19 s on 4 vCPUs (AMD EPYC).", "Our DFT code, HSE06 single point, 2 runs (32 atoms, 32 k-points): 2.8 to 3.0 min each on 16 vCPUs (AMD EPYC).", "Our DFT code, HSE06 single point with band energies (32 atoms, 32 k-points, bands at 3 k-points): 2.7 min on 32 vCPUs (AMD EPYC).", "Our DFT code, r²SCAN single point with band energies (32 atoms, 75 k-points, bands at 4 k-points): 11 s on 16 vCPUs (AMD EPYC).", "Our DFT code, r²SCAN DFPT permittivity and Born charges with their ground state (32 atoms, 3×3×3 k-mesh): 12 min on 16 vCPUs (AMD EPYC).", "Our DFT code, r²SCAN DFPT Γ-point phonons with their ground state (32 atoms, 3×3×3 k-mesh): 43 min on 16 vCPUs (AMD EPYC).", "pydefect, finite-size charge corrections, 20 runs: 2 s each on 4 vCPUs (AMD EPYC), summing to 40 s.", "Its runs, timed or not, include those on the perfect crystal, and the semilocal search for the defect's structures."]}}